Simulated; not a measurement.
{"formula": "Mg2Sn3", "space_group": "Imma", "property": "optical response and colour of a metal", "method": {"name": "r²SCAN", "program": "dft", "known_error": "In our tests on 21 metals, its reflectance near 633 nm missed the measured one by 4 percentage points in the median, but by 19 to 28 in copper, TiN and AuAl₂, and in an earlier test by 38 in VN."}, "notes": ["The spectrum is that of independent particles, without local fields or spin–orbit coupling. The free electrons' damping isn't calculated, but taken as 0.1 eV. The transitions between bands are smeared by 0.1 eV, and their lifetimes, which would smooth peaks and dips, are left out.", "A reflectance is a flat surface's at normal incidence, and the colour is that of its mirror reflection in daylight. They and ε are means over polarisations. The film is free-standing and has that mean ε, and the sunlight is AM1.5G. The sphere is far smaller than the wavelength, and a value for a range is a mean over photon energy. The dip is the lowest clear local minimum from 390 to 750 nm, and its place is only rough.", "The lowest plasmon is taken as the first energy at which ε₁ rises through zero with an ε₂ under 2, or under 5 if that zero is sharp. The strongest peak of energy loss can lie far higher. Over 8 eV ε₁ often grazes zero, so the plasmon can be many eV wide, and another zero could have counted. Its energy hasn't been tested against measurement.", "The remaining notes are on the crystal's structure and ground state.", "r²SCAN puts grey tin, the reference for Sn, about 0.1 eV per atom too far below white tin, the metal (against the real difference in Mehl et al., arXiv:2010.07168). So a metal's formation energy can be about 0.1 eV too high for each Sn atom, as our fit to measured intermetallics also finds, with a wide scatter. That changes its energy above the hull only where elemental Sn is a competing phase."], "values": {"unscreened_plasma_energy_of_free_electrons_eV": 7.91, "least_unscreened_plasma_energy_over_polarisations_eV": 7.44, "polarisation_of_plasmon_and_onset": "along c", "lowest_plasmon_eV": 13.3, "interband_onset_eV": null, "reflectance_percent": {"450 nm": 54, "550 nm": 87, "633 nm": 91, "650 nm": 91}, "permittivity_at_633_nm": {"ε1": -23, "ε2": 6.1}, "dip_in_reflectance": {"wavelength_nm": 430, "reflectance_percent": 43}, "interband_ε2": {"0.5 eV": 119, "0.75 eV": 69, "1 eV": 37, "1.25 eV": 18, "1.5 eV": 11, "2 eV": 5.0, "3 eV": 10, "5 eV": 3.2}, "plasmonic_quality_−ε1/ε2_at_633_nm": 3.8, "colour_CIELAB": {"L*": 94, "a*": -6, "b*": 23, "C*": 24}, "sunlight_absorbed_by_an_opaque_piece_percent": 15, "daylight_through_a_10_nm_film_percent": 39, "width_of_hyperbolic_range_eV": 0.0, "absorption_of_a_small_sphere_in_water_um2_per_um3": {"400 to 700 nm": 21, "700 to 1350 nm": 0.87}, "mean_interband_ε2_from_800_to_2500_nm": 44}, "structure": {"cell": {"a": 4.901, "b": 6.835, "c": 15.197}, "sites": [["Mg", "4e", 0, 0.25, 0.1684], ["Mg", "4e", 0, 0.25, 0.4856], ["Sn", "4a", 0, 0, 0], ["Sn", "8h", 0, 0.0316, 0.6753]], "relaxed_in": "r²SCAN", "starting_structure": "a calculated one from the Alexandria database"}, "ground_state": {"method": "r²SCAN", "program": "dft", "energy_above_hull_meV_per_atom": 150, "magnetic_order": "none"}, "notes_on_the_results": {"notes": ["The free electrons' plasma energy is 7.91 eV (7.9 along a, 7.4 along b and 8.4 along c). The plasmon is given for light polarised along c, where the crystal conducts best. With the transitions between bands, the lowest plasmon lies at 13.30 eV, where that polarisation's ε₁ rises through zero and ε₂, with the free electrons' part, is 0.14.", "Up to 8 eV, the mean ε₂ of the transitions between bands has a local peak of 16 at 3.4 eV. For light polarised along c, the ε₂ of the transitions between bands is already over 1 at 0.3 eV, the lowest energy that is looked at, so no onset is given. A clear window, in which it stays under 1 just above the plasmon, is looked for only where the plasmon lies under 5 eV.", "At 633 nm, depending on the polarisation, it reflects 92% along a, 89% along b and 91% along c, a contrast of 3 points.", "Between 0.5 and 5 eV, a small sphere of it in water absorbs with its most prominent peak at 2.73 eV, where its cross-section for each volume is 55 μm² per μm³ and ε is −4.5 + 4.1i for the polarisation that absorbs most. By 5 eV that cross-section has risen further, to 73. The sphere's plasmon needs ε₁ near −3.5 and a small ε₂.", "From 2.82 eV to 3.32 eV, ε₁ is negative for one polarisation and positive for another. But to count as hyperbolic it has to be larger in size than ε₂ in both, and no such range is 0.05 eV wide. Within that stretch it comes nearest at 2.92 eV, where ε is −1.1 + 6.3i along a, 3.4 + 10i along b and −4.7 + 8.3i along c.", "The remaining notes are on the crystal's structure and ground state.", "The crystal's relaxation began in space group C2/c with 10 atoms in the primitive cell, and ended within 0.03 Å of the higher symmetry of space group Imma."]}, "run_times": {"this_property": ["r²SCAN single point with independent-particle optics (10 atoms, 240 k-points, 120-point k-mesh for the optics, 136 bands, k·p interpolation between the k-points): 3.1 min on 4 vCPUs (Intel Xeon)."]}}